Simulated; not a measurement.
{"formula": "RbC8", "space_group": "Fddd", "property": "relaxed structure and ground state", "method": {"name": "r²SCAN", "program": "dft", "in_general": "The crystal is relaxed with density functional theory in a plane-wave PAW code, using r²SCAN, a meta-GGA functional, with spin. DFT starts from a learned potential's guess (PET-MAD or PET-OMat) where that lies near the starting structure, and from the starting structure too where the guess goes far. A few collinear magnetic orders are tried wherever a moment survives, and the relaxation keeps the starting symmetry unless such an order lowers it. All this is at 0 K, for perfectly ordered crystals, without zero-point energy, spin–orbit coupling, a Hubbard U or long-range dispersion forces."}, "values": {"volume_Å3_per_atom": 13.35, "density_g_per_cm3": 2.51, "formation_energy_eV_per_atom": -0.059, "cohesive_energy_eV_per_atom": 6.91, "band_gap_eV": 0.0, "magnetic_order": "none"}, "structure": {"origin_choice": 2, "cell": {"a": 4.949, "b": 8.572, "c": 22.652}, "sites": [["Rb", "8a", 0.125, 0.125, 0.125], ["C", "32h", 0.125, 0.2916, 0], ["C", "32h", 0.1249, 0.2917, 0.5012]], "relaxed_in": "r²SCAN", "starting_structure": "a calculated one from the Alexandria database", "before_relaxation": {"space_group": "Fddd", "origin_choice": 2, "cell": {"a": 4.96, "b": 8.593, "c": 22.802}, "sites": [["Rb", "8a", 0.125, 0.125, 0.125], ["C", "32h", 0.125, 0.2916, 0], ["C", "32h", 0.1249, 0.2917, 0.501]]}}, "notes_on_the_results": {"notes": ["Relaxed RbC₈: space group Fddd, 18 atoms in the primitive cell, 13.35 Å³ per atom, 2.51 g/cm³", "Neighbours: Rb has 12 C (8 at 3.17 and 4 at 3.20 Å). C1 has 3 C at 1.43 Å and 2 Rb at 3.17 Å. C2 has 3 C at 1.43 Å and 1 Rb at 3.20 Å.", "Formation energy: −0.059 eV per atom, from bcc Rb (space group Im-3m) and graphite (space group P6_3/mmc).", "Magnetism: no moments survive from a start with parallel spins.", "Band gap (r²SCAN): none, so it is a metal. The density of states at the Fermi level, averaged over about 0.1 eV, is 0.20 per eV per atom."]}, "run_times": {"this_calculation": ["The learned potential PET-MAD, first guess at the structure, which DFT may not use (18 atoms): 13 s on 4 vCPUs (AMD EPYC).", "r²SCAN single point, 2 runs (18 atoms): 7 s (160 k-points, light settings) and 10 s (36 k-points, spin-polarised) on 4 vCPUs (AMD EPYC).", "r²SCAN single point, 2 runs (18 atoms): 8 s (160 k-points, spin-polarised, light settings) and 10 s (400 k-points) on 16 vCPUs (Intel Xeon).", "r²SCAN relaxation (18 atoms, 243 k-points, 7 steps): 11 s on 16 vCPUs (Intel Xeon).", "r²SCAN single point with band energies (18 atoms, 225 k-points, bands at 176 k-points): 19 s on 16 vCPUs (Intel Xeon).", "Together these used 15 vCPU-minutes."]}}